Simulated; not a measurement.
{"formula": "Cr12P7", "space_group": "P-6", "property": "Bader charges", "method": {"name": "r²SCAN, with Bader's analysis of the density", "program": "our DFT code", "known_error": "In our tests on over 100 crystals, our DFT code's and VASP's mean charges of an element differed by 0.01 e in the median, and by about 0.3 e at most, in perchlorates, where our DFT code's match a calculation with all the electrons."}, "notes": ["Sites are numbered by element in the order of the structure's list, and are given only where an element's atoms differ by 0.05 e or more.", "A Bader charge is not an oxidation state: in a salt it's usually smaller, and in an alloy it also counts how the atoms share the space.", "Our own script averages the atoms' charges, and gives any maximum of the density on a bond between two like atoms of a non-metal or metalloid to those atoms.", "Electrons between the atoms, as in an electride, count as an atom's unless the density has a maximum there.", "The remaining notes are on the crystal's structure and ground state.", "r²SCAN puts the magnetic metals Cr, Fe and Co too low in energy beside many of their compounds, so one that has been made can seem unstable, most of all where that element is among its competing phases.", "A non-collinear magnetic order, of which none was calculated, may be lower.", "r²SCAN can give a metal moments that are too large, or that the real one lacks, and can choose the wrong order.", "r²SCAN's large moments on Cr made several metals' volumes over 5% too large in our tests."], "caution": "The crystal's structure or ground state is in some doubt; see the notes after the results.", "structure": {"cell": {"a": 8.963, "c": 3.476}, "sites": [["Cr", "3j", 0.017, 0.2695, 0], ["Cr", "3j", 0.1382, 0.628, 0], ["Cr", "3k", 0.2081, 0.1983, 0.5], ["Cr", "3k", 0.5196, 0.1419, 0.5], ["P", "1a", 0, 0, 0], ["P", "3j", 0.4381, 0.2821, 0], ["P", "3k", 0.1629, 0.4531, 0.5]], "relaxed_in": "r²SCAN", "starting_structure": "a calculated one from the Materials Project"}, "values": {"mean_charges_e": {"Cr": 0.79, "P": -1.35}, "charges_of_unlike_sites_e": {"Cr1": 0.66, "Cr2": 0.79, "Cr3": 0.88, "Cr4": 0.83, "P1": -1.44, "P2": -1.34, "P3": -1.34}, "mean_basin_volumes_Å3": {"Cr": 10.3, "P": 16.8}}, "ground_state": {"method": "r²SCAN", "program": "our DFT code", "energy_above_hull_meV_per_atom": 31, "magnetic_order": "ferrimagnetic", "kind_of_order_is_decided_in_this_method": false}, "notes_on_the_results": {"notes": ["The remaining notes are on the crystal's structure and ground state.", "The magnetic order is undecided, since the lowest states are too close to rank with confidence.", "In its magnetic order, a distortion strains the crystal by up to 0.2% and shifts atoms by up to 0.08 Å, which is averaged out in the structure that is given."]}, "run_times": {"this_property": ["Our DFT code, r²SCAN single point with Bader charges (19 atoms, 384 k-points, spin-polarised): 3.4 min on 16 vCPUs (AMD EPYC)."]}}